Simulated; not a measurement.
{"formula": "C", "space_group": "Fd-3m", "property": "a dopant's or impurity's charge states, levels and formation energy", "of": {"defect": "Zn on C's site"}, "series": ["Guests on C's site in C (Fd-3m)", "Zn on C's site in different crystals"], "results": {"r²SCAN": {"method": {"name": "r²SCAN supercell at one k-point, searched from several starting structures in PBEsol, corrected for its size, and set against HSE06's band edges, with the energies of the states that are stable or nearly so from a larger supercell of 280 atoms", "program": "VASP 6.6.1 for the supercells and the alignment of the band edges, and our DFT code for the host's permittivities, gap in HSE06 and competing phases, with our own scripts for the search, the relaxations and the size correction", "known_error": "As it's run here, against 16 measured levels of s and p elements on a site (12 in Si or Ge), this method was 0.09 eV off on average, or 7% of the gap (34% at worst), where guessing mid-gap is 31% off. That passed our mark. It gave no value for 2 more. The tests of the method as it's run here weren't blind: the calculation, and our rules for which values count, were refined after results on those cases had been seen, though nothing was fitted to them. Formation energies were checked only for 8 interstitial 3d metals in Si, and were 0.43 eV (16%) from measured ones on average, and mostly too low.", "formation_energies": "They are VASP's, all lowered by 0.09 eV, which is our DFT code's difference from it on single points at a charge of −1, each with its own elements. That is because VASP's PAW files here are lighter."}, "values": {"host_band_gap_in_HSE06_eV": 5.3, "stable_charges": [1, 0, -1, -2], "transition_levels": [{"charges": "+1/0", "above_valence_band_eV": 1.16, "below_conduction_band_eV": 4.14}, {"charges": "0/-1", "above_valence_band_eV": 2.11, "below_conduction_band_eV": 3.19}, {"charges": "-1/-2", "above_valence_band_eV": 3.22, "below_conduction_band_eV": 2.08}], "formation_energy_with_fermi_level_at_valence_band_top_eV": {"+2": 8.84, "+1": 8.82, "0": 9.98, "-1": 12.08, "-2": 15.3}, "formation_energy_with_fermi_level_in_mid_gap_eV": 9.43, "growth_for_these_energies": {"favours_the_defect": "most", "chemical_potentials_from_elements_at_0_K_eV": {"Zn": 0.0, "C": 0.12}, "in_equilibrium_with": ["elemental Zn"]}, "unpaired_electrons": {"+1": null, "0": 2, "-1": 1, "-2": 0}, "capture_of_a_carrier": {"charge_before": 0, "captures": "electron", "zero_phonon_line_eV": 3.19, "relaxation_energy_eV": 0.13, "mean_phonon_energy_meV": 125, "huang_rhys_factor": 1.1, "classical_barrier_to_nonradiative_capture_eV": 17.68, "emission_peak_if_radiative_eV": 3.06, "emission_width_at_300_K_eV": 0.31}}, "bader_charges": {"method": "Bader's partition of r²SCAN's density in our DFT code, on VASP's structures and spins, in units of e. They are usually much smaller than formal charges.", "by_the_cell's_charge": {"+1": {"guest": 0.94, "atom_that_it_replaces": 0.0, "nearest_neighbours": [{"element": "C", "count": 4, "mean_charge": -0.26, "in_the_perfect_crystal": 0.0}]}, "0": {"guest": 0.91, "atom_that_it_replaces": 0.0, "nearest_neighbours": [{"element": "C", "count": 4, "mean_charge": -0.26, "in_the_perfect_crystal": 0.0}]}, "−1": {"guest": 0.87, "atom_that_it_replaces": 0.0, "nearest_neighbours": [{"element": "C", "count": 4, "mean_charge": -0.26, "in_the_perfect_crystal": 0.0}]}, "−2": {"guest": 0.83, "atom_that_it_replaces": 0.0, "nearest_neighbours": [{"element": "C", "count": 4, "mean_charge": -0.26, "in_the_perfect_crystal": 0.0}]}}}, "second_code": {"method": "Our DFT code repeated the stable states in r²SCAN as single points on VASP's structures and spins, with its own PAW files and its own energies of the elements. It then searched each for a lower electronic state, with the spin free and the atoms held. The structures, the band edges, any change in a larger supercell and any hydrogen-like estimate are taken from the first calculation, so those aren't checked.", "levels_above_valence_band": {"(+1/0)": {"VASP_eV": 1.16, "dft_eV": 1.17, "difference_as_percent_of_the_gap": 0.3}, "(0/−1)": {"VASP_eV": 2.11, "dft_eV": 2.12, "difference_as_percent_of_the_gap": 0.2}, "(−1/−2)": {"VASP_eV": 3.22, "dft_eV": 3.22, "difference_as_percent_of_the_gap": 0.1}}, "formation_energy_from_the_elements_in_mid_gap": {"VASP_eV": 9.41, "dft_eV": 9.32, "difference_as_percent": -1.0}, "search_by_charge": {"+1": "It found no state more than 0.05 eV lower.", "0": "It found no state more than 0.05 eV lower.", "−1": "It found no state more than 0.05 eV lower.", "−2": "It found no state more than 0.05 eV lower."}}, "g0w0": {"method": "Our DFT code ran G₀W₀ from r²SCAN, without spin–orbit coupling, on the host's own cell, with a k-mesh of 6×6×6, and on the defect's closed shells, with the supercell's 128 sites and one k-point. A closed shell's quasiparticle gives the level with the atoms held, and our own code corrects that for the cell's size, taking its charge as a point. VASP's energy of the relaxation that follows is added where an electron leaves, and subtracted where one arrives. A level that takes several electrons at once is the mean of its steps. These levels weren't converged in the cell's size or checked against measurements, and a d or f level can depend strongly on the functional from which G₀W₀ starts.", "host's_gap_eV": 5.78, "levels": {"(−1/−2)": {"r²SCAN's_level_as_percent_of_HSE06's_gap": 61, "G₀W₀'s_level_above_its_valence_band_eV": 3.31, "as_percent_of_its_gap": 57, "steps": [{"from_charge": -2, "to_charge": -1, "G₀W₀'s_level_with_the_atoms_held_eV": 3.46, "r²SCAN's_relaxation_energy_eV": 0.14, "change_in_a_larger_supercell_eV": -0.3}]}}}}, "HSE06": {"method": {"name": "HSE06 supercell at one k-point, with the atoms relaxed from where r²SCAN left them after a search in PBEsol, and corrected for its size, with r²SCAN's changes of energy in a larger supercell of 280 atoms", "program": "Our DFT code, after the semilocal runs in VASP 6.6.1, with our own scripts for the search, the relaxations and the size correction", "known_error": "As it's run here, against 18 measured levels of s and p elements on a site (13 in Si or Ge), this method was 0.08 eV off on average, or 9% of the gap (36% at worst), and mostly too high, where guessing mid-gap is 32% off. That passed our mark. The tests of the method as it's run here weren't blind: the calculation, and our rules for which values count, were refined after results on those cases had been seen, though nothing was fitted to them."}, "values": {"host_band_gap_eV": 5.3, "stable_charges": [1, 0, -1, -2], "transition_levels": [{"charges": "+1/0", "above_valence_band_eV": 1.01, "below_conduction_band_eV": 4.29}, {"charges": "0/-1", "above_valence_band_eV": 1.92, "below_conduction_band_eV": 3.37}, {"charges": "-1/-2", "above_valence_band_eV": 3.02, "below_conduction_band_eV": 2.28}], "capture_of_a_carrier": {"charge_before": -2, "captures": "hole", "zero_phonon_line_eV": 3.02, "relaxation_energy_eV": 0.13, "mean_phonon_energy_meV": 124, "huang_rhys_factor": 1.1, "classical_barrier_to_nonradiative_capture_eV": 15.73, "emission_peak_if_radiative_eV": 2.89, "emission_width_at_300_K_eV": 0.3}}}, "DD-RSH-CAM": {"method": {"name": "DD-RSH-CAM supercell at one k-point, with the atoms relaxed from where r²SCAN left them after a search in PBEsol, and corrected for its size, with r²SCAN's changes of energy in a larger supercell of 280 atoms", "program": "Our DFT code, after the semilocal runs in VASP 6.6.1, with our own scripts for the search, the relaxations and the size correction", "known_error": "As it's run here, against 16 measured levels of s and p elements on a site (13 in Si or Ge), this method was 0.10 eV off on average, or 10% of the gap (42% at worst), and mostly too high, where guessing mid-gap is 31% off. That passed our mark. It gave no value for 2 more. The tests of the method as it's run here weren't blind: the calculation, and our rules for which values count, were refined after results on those cases had been seen, though nothing was fitted to them."}, "values": {"host_band_gap_eV": 5.56, "stable_charges": [1, 0, -1, -2], "transition_levels": [{"charges": "+1/0", "above_valence_band_eV": 1.25, "below_conduction_band_eV": 4.31}, {"charges": "0/-1", "above_valence_band_eV": 2.14, "below_conduction_band_eV": 3.42}, {"charges": "-1/-2", "above_valence_band_eV": 3.2, "below_conduction_band_eV": 2.36}], "capture_of_a_carrier": {"charge_before": -2, "captures": "hole", "zero_phonon_line_eV": 3.2, "relaxation_energy_eV": 0.14, "mean_phonon_energy_meV": 127, "huang_rhys_factor": 1.1, "classical_barrier_to_nonradiative_capture_eV": 16.98, "emission_peak_if_radiative_eV": 3.06, "emission_width_at_300_K_eV": 0.31}}}}, "agreement": "The functionals r²SCAN, HSE06 and DD-RSH-CAM agree that this defect can turn positive (a donor level) or negative (an acceptor level), and that it is stable at a charge of +1, 0, −1 and −2. A level counts here however deep it is, and needn't dope the crystal. Of the levels that can be compared, (0/−1) differs most: r²SCAN, HSE06 and DD-RSH-CAM put it 40%, 36% and 38% of the way up their gaps, and differ by 4% of the gap. These results aren't independent: the hybrids start from r²SCAN's structures and spins, or from each other's, and try no other charge, and r²SCAN takes HSE06's band edges.", "formation_energy_from_the_elements_in_mid_gap": {"about": "The guest comes from its element at 0 K, and any atom that it replaces returns to its own, so no compound limits their chemical potentials. The Fermi level is in the middle of HSE06's gap, and each method has its own lowest charge there. The elements have r²SCAN's structures and magnetic orders in each method, but for weak moments and moves worth under 0.05 eV, and any change that r²SCAN found in a larger supercell is added in each. Unless it's noted otherwise, the r²SCAN and rev-vdW-DF2 values are VASP's, shifted by our DFT code's difference from it on single points in r²SCAN. The HSE06 value comes from the same code and supercells as its levels, with no dispersion forces. The rev-vdW-DF2 value comes from single points in VASP on r²SCAN's structures and spins, at each charge within 0.5 eV of the lowest in r²SCAN. HSE06's and rev-vdW-DF2's formation energies haven't been checked against measurements.", "r²SCAN": {"program": "VASP, shifted towards our DFT code", "charge": -1, "energy_eV": 9.32}, "HSE06": {"program": "our DFT code", "charge": -1, "energy_eV": 9.7, "by_charge_with_fermi_level_at_valence_band_top_eV": {"+1": 9.41, "0": 10.42, "−1": 12.35, "−2": 15.37}}, "rev-vdW-DF2": {"program": "VASP, shifted towards our DFT code", "charge": -1, "energy_eV": 9.27}, "agreement": {"on_the_sign": "they agree", "spread_eV": 0.43, "spread_as_percent_of_the_mean_size": 5}}, "explaining_quantities": {"about": "These are for the first supercell, and the charges that came out stable, except those whose energy is only an estimate. Each functional relaxes from the last one's structure, and stops once it's predicted to gain under 8 meV more (16 in r²SCAN, after its first step), so distances may be a few hundredths of an Å off its own minimum, or still the last one's. One k-point can split bonds that should be equal, by as much as 6% for a soft centre in a narrow gap, and so a splitting of that size doesn't show a real distortion. A guest's move off its site may be false too. Orbitals are Kohn–Sham ones at the supercell's one k-point, which misses the band edges, and count from that functional's own valence-band top with no correction for the cell's charge, so they aren't transition levels. The nearest atoms needn't all be bonded.", "host_band_edges_on_r²SCAN's_structure_with_the_mean_potentials_aligned": {"r²SCAN": {"valence_band_top_eV": 0.0, "conduction_band_bottom_eV": 4.33}, "HSE06": {"valence_band_top_eV": -0.6, "conduction_band_bottom_eV": 4.7}}, "host_static_permittivity_in_r²SCAN_principal_values": [5.8, 5.8, 5.8], "r²SCAN": {"moments_and_shares": "within VASP's atomic spheres", "nearest_atoms_of_the_replaced_atom_Å": {"C": [1.54, 1.54, 1.54, 1.54]}, "by_charge": {"+1": {"is_settled": false, "no_atom_moved_in_this_functional": true, "nearest_atoms_Å": {"C": [1.81, 1.81, 1.82, 1.82]}, "guest_off_its_site_Å": 0.0, "largest_move_of_a_host_atom_Å": 0.27, "the_cell's_moment_μB": 3, "moment_on_the_guest_μB": 0.52, "highest_filled_orbital": {"eV": 0.18, "percent_on_the_guest": 14}, "lowest_empty_orbital": {"eV": 0.63, "percent_on_the_guest": 27}}, "0": {"no_atom_moved_in_this_functional": true, "nearest_atoms_Å": {"C": [1.78, 1.78, 1.82, 1.82]}, "guest_off_its_site_Å": 0.04, "largest_move_of_a_host_atom_Å": 0.26, "the_cell's_moment_μB": 2, "moment_on_the_guest_μB": 0.36, "highest_filled_orbital": {"eV": 0.73, "percent_on_the_guest": 29}, "lowest_empty_orbital": {"eV": 1.29, "percent_on_the_guest": 27}}, "-1": {"no_atom_moved_in_this_functional": true, "nearest_atoms_Å": {"C": [1.77, 1.77, 1.81, 1.81]}, "guest_off_its_site_Å": 0.04, "largest_move_of_a_host_atom_Å": 0.25, "the_cell's_moment_μB": 1, "moment_on_the_guest_μB": 0.19, "highest_filled_orbital": {"eV": 1.47, "percent_on_the_guest": 29}, "lowest_empty_orbital": {"eV": 1.89, "percent_on_the_guest": 27}}, "-2": {"nearest_atoms_Å": {"C": [1.78, 1.78, 1.78, 1.78]}, "guest_off_its_site_Å": 0.0, "largest_move_of_a_host_atom_Å": 0.24, "the_cell's_moment_μB": 0, "highest_filled_orbital": {"eV": 2.1, "percent_on_the_guest": 31}, "lowest_empty_orbital": {"eV": 5.15, "percent_on_the_guest": 0}}}}, "HSE06": {"moments_and_shares": "Hirshfeld's and Voronoi's, in our DFT code", "nearest_atoms_of_the_replaced_atom_Å": {"C": [1.54, 1.54, 1.54, 1.54]}, "by_charge": {"+1": {"nearest_atoms_Å": {"C": [1.82, 1.82, 1.82, 1.83]}, "guest_off_its_site_Å": 0.0, "largest_move_of_a_host_atom_Å": 0.28, "the_cell's_moment_μB": 3, "moment_on_the_guest_μB": 0.46, "highest_filled_orbital": {"eV": 0.13, "percent_on_the_guest": 7}, "lowest_empty_orbital": {"eV": 1.38, "percent_on_the_guest": 14}}, "0": {"nearest_atoms_Å": {"C": [1.78, 1.78, 1.84, 1.84]}, "guest_off_its_site_Å": 0.05, "largest_move_of_a_host_atom_Å": 0.27, "the_cell's_moment_μB": 2, "moment_on_the_guest_μB": 0.32, "highest_filled_orbital": {"eV": 0.79, "percent_on_the_guest": 15}, "lowest_empty_orbital": {"eV": 2.02, "percent_on_the_guest": 15}}, "-1": {"nearest_atoms_Å": {"C": [1.78, 1.78, 1.81, 1.81]}, "guest_off_its_site_Å": 0.04, "largest_move_of_a_host_atom_Å": 0.26, "the_cell's_moment_μB": 1, "moment_on_the_guest_μB": 0.17, "highest_filled_orbital": {"eV": 1.53, "percent_on_the_guest": 15}, "lowest_empty_orbital": {"eV": 2.63, "percent_on_the_guest": 15}}, "-2": {"nearest_atoms_Å": {"C": [1.79, 1.79, 1.79, 1.79]}, "guest_off_its_site_Å": 0.0, "largest_move_of_a_host_atom_Å": 0.25, "the_cell's_moment_μB": 0, "highest_filled_orbital": {"eV": 2.12, "percent_on_the_guest": 16}, "lowest_empty_orbital": {"eV": 6.15, "percent_on_the_guest": 0}}}}, "DD-RSH-CAM": {"moments_and_shares": "Hirshfeld's and Voronoi's, in our DFT code", "nearest_atoms_of_the_replaced_atom_Å": {"C": [1.54, 1.54, 1.54, 1.54]}, "by_charge": {"+1": {"nearest_atoms_Å": {"C": [1.82, 1.82, 1.83, 1.83]}, "guest_off_its_site_Å": 0.0, "largest_move_of_a_host_atom_Å": 0.29, "the_cell's_moment_μB": 3, "moment_on_the_guest_μB": 0.43, "highest_filled_orbital": {"eV": 0.11, "percent_on_the_guest": 6}, "lowest_empty_orbital": {"eV": 1.81, "percent_on_the_guest": 13}}, "0": {"nearest_atoms_Å": {"C": [1.78, 1.78, 1.84, 1.84]}, "guest_off_its_site_Å": 0.05, "largest_move_of_a_host_atom_Å": 0.27, "the_cell's_moment_μB": 2, "moment_on_the_guest_μB": 0.3, "highest_filled_orbital": {"eV": 0.83, "percent_on_the_guest": 14}, "lowest_empty_orbital": {"eV": 2.41, "percent_on_the_guest": 14}}, "-1": {"nearest_atoms_Å": {"C": [1.78, 1.78, 1.82, 1.82]}, "guest_off_its_site_Å": 0.04, "largest_move_of_a_host_atom_Å": 0.26, "the_cell's_moment_μB": 1, "moment_on_the_guest_μB": 0.16, "highest_filled_orbital": {"eV": 1.57, "percent_on_the_guest": 14}, "lowest_empty_orbital": {"eV": 3.04, "percent_on_the_guest": 14}}, "-2": {"nearest_atoms_Å": {"C": [1.79, 1.79, 1.79, 1.79]}, "guest_off_its_site_Å": 0.0, "largest_move_of_a_host_atom_Å": 0.25, "the_cell's_moment_μB": 0, "highest_filled_orbital": {"eV": 2.07, "percent_on_the_guest": 14}, "lowest_empty_orbital": {"eV": 6.45, "percent_on_the_guest": 0}}}}}, "structure": {"host": {"relaxed_in": "r²SCAN", "relaxed_by": "our DFT code", "origin_choice": 2, "cell": {"a": 3.56}, "sites": [["C", "8a", 0.125, 0.125, 0.125]], "starting_structure": "a measured one from the Crystallography Open Database"}, "defect_in_r²SCAN": {"supercell_vectors_Å": [[7.119, -7.119, 0.0], [7.119, 0.0, 7.119], [0.0, -7.119, 7.119]], "the_16_nearest_atoms_from_the_guest_by_charge_Å": {"+1, not settled": [["C", -1.04, 1.05, 1.05], ["C", -1.04, -1.05, -1.05], ["C", 1.05, 1.05, -1.05], ["C", 1.05, -1.05, 1.05], ["C", -1.8, -1.81, -0.01], ["C", -1.8, 1.81, 0.01], ["C", 0.01, -1.8, 1.8], ["C", 0.01, 1.8, -1.8], ["C", -1.8, -0.01, -1.81], ["C", -1.8, 0.01, 1.81], ["C", 1.81, -0.01, 1.8], ["C", 1.81, -1.8, 0.0], ["C", 1.81, 1.8, -0.01], ["C", 1.81, 0.01, -1.8], ["C", 0.0, -1.81, -1.81], ["C", 0.0, 1.81, 1.81]], "0": [["C", 0.97, 1.05, -1.06], ["C", 0.97, -1.05, 1.06], ["C", -1.08, 1.03, 1.04], ["C", -1.08, -1.03, -1.04], ["C", 1.76, -1.81, 0.02], ["C", 1.76, 1.81, -0.02], ["C", 1.76, -0.02, 1.81], ["C", 1.76, 0.02, -1.81], ["C", -0.05, -1.8, -1.8], ["C", -0.05, 1.8, 1.8], ["C", -0.03, -1.82, 1.82], ["C", -0.03, 1.82, -1.82], ["C", -1.84, -1.8, -0.01], ["C", -1.84, 1.8, 0.01], ["C", -1.84, -0.01, -1.8], ["C", -1.84, 0.01, 1.8]], "-1": [["C", 1.0, 1.03, -1.04], ["C", 1.0, -1.03, 1.04], ["C", -1.09, 1.01, 1.02], ["C", -1.09, -1.01, -1.02], ["C", -0.05, -1.78, -1.79], ["C", -0.05, 1.78, 1.79], ["C", 1.78, 1.8, -0.03], ["C", 1.78, -1.8, 0.03], ["C", 1.78, -0.03, 1.81], ["C", 1.78, 0.03, -1.81], ["C", -0.01, -1.81, 1.81], ["C", -0.01, 1.81, -1.81], ["C", -1.85, -1.8, -0.01], ["C", -1.85, 1.8, 0.01], ["C", -1.85, -0.01, -1.81], ["C", -1.85, 0.01, 1.81]], "-2": [["C", 1.02, -1.03, 1.03], ["C", -1.03, 1.02, 1.03], ["C", 1.03, 1.03, -1.03], ["C", -1.03, -1.03, -1.03], ["C", 0.02, 1.8, -1.8], ["C", 0.03, -1.8, 1.8], ["C", 1.8, 0.03, -1.8], ["C", 1.8, -0.03, 1.8], ["C", 1.8, 1.8, -0.03], ["C", 1.8, -1.8, 0.03], ["C", -1.81, 1.8, 0.03], ["C", -1.81, -0.03, -1.8], ["C", -1.81, 0.03, 1.8], ["C", -1.81, -1.8, -0.03], ["C", -0.03, -1.81, -1.81], ["C", -0.03, 1.81, 1.81]]}}}, "notes": {"on all the methods": ["Charges from +4 to −2 were calculated, in a supercell of 128 atoms whose images lie 10.1 Å apart. There, at one mean-value k-point, away from Γ, VASP relaxed 41 defect structures with PBEsol, and then, with r²SCAN, the best at each charge that the defect held. A relaxation stops, often at its first step in the second functional, once it is predicted to gain under 4 meV more in the first or 8 meV in the second (16 after its first step), and that gain is counted. One that runs out of steps may have up to 50 meV left. The size correction (after Kumagai and Oba) uses a static permittivity of 5.8. Of the structures in PBEsol, 20 began from random distortions, at charges of +2, +1, 0, −1 and −2. Where PBEsol left other forms near the best there, the lowest few were relaxed in r²SCAN too. That stage found no clearly lower state that is counted.", "Only the nearest neighbours are listed, so longer bonds may be left out.", "Every value leaves out spin–orbit coupling, which in r²SCAN hardly changes the host's gap.", "The host was relaxed with its symmetry kept. On a coarser k-mesh that both codes took, VASP's gap with the supercell's PAW files differs from our DFT code's in HSE06 by −0.018 eV (−0.3%), and in DD-RSH-CAM by −0.009 eV (−0.2%).", "DD-RSH-CAM's share of exact exchange comes from the electronic permittivity in r²SCAN, and wasn't made self-consistent. Fitted to the screening in the random-phase approximation on r²SCAN's bands, its inverse range is 1.68 Å⁻¹.", "The search can still miss a lower structure. In 91 settled defects of a random sample, twelve further random starting structures at each charge that they held lowered the least energy at some Fermi level by over 0.1 eV in 11, in r²SCAN's first supercell. The median of those falls was 0.4 eV (17% of the gap), and the largest 1.9 eV. Counting unstable charges too, 27 of 424 states fell by over 0.1 eV. This record's values include no such further random structures.", "To scale any error here, 0.1 eV is 1.9% of this crystal's gap in HSE06. The tests and other runs of ours that the methods' notes cite mostly used earlier builds of the programs."], "on r²SCAN": ["Aligned by the mean electrostatic potential, HSE06's valence-band top lies 0.60 eV below r²SCAN's, and its conduction-band bottom 0.38 eV above r²SCAN's, whose gap is 4.33 eV with the supercell's settings. Unless it is said below, a deep level stays put while those edges move, so its depth changes by that edge's shift.", "With r²SCAN, VASP also relaxed the states that are stable or nearly so in a larger supercell, of 280 atoms whose images lie 12.8 Å apart, and corrected them likewise. That changed their energies by −0.19 eV at +1, +0.04 eV at 0, −0.12 eV at −1 and −0.41 eV at −2. One more state was run in that cell, but at a charge of +2, a carrier that was held in the first cell didn't stay localised there by our test, which can be too strict, so its energy is less sure. The results include those changes, while the structures and the relaxation that follows a capture are the first cell's. Any other charge takes the change of the nearest one that was repeated. Counting from the valence-band top, the first cell alone gave (+1/0) at 0.92 eV; (0/−1) at 2.26 eV; (−1/−2) at 3.51 eV. A still larger cell might move (+1/0), (0/−1), (−1/−2) and the formation energy by up to as much again, either way.", "At a charge of −2, it has 4 C at 1.78 Å, where C had 4 C at 1.54 Å. At a charge of −1, with one unpaired electron and 65% of the atoms' spin on two C and one Zn, it has 4 C at 1.77 to 1.81 Å, where C had 4 C at 1.54 Å. At a charge of 0, with two unpaired electrons and 55% of the atoms' spin on one Zn and two C, it has 4 C at 1.78 to 1.82 Å, where C had 4 C at 1.54 Å. At a charge of +1, with three unpaired electrons and 66% of the atoms' spin on one Zn and four C, it has 4 C at 1.81 Å, where C had 4 C at 1.54 Å.", "At a charge of 0 the defect can capture an electron from the conduction-band bottom, which frees 3.19 eV. The atoms then move, by 0.4 amu^½ Å in mass-weighted distance, and give 0.13 eV to phonons, so the emission peaks at 3.06 eV. By the forces that set off that motion, the phonons' mean energy is 125 meV, and so the Huang–Rhys factor is 1.1. That makes the band 0.30 eV wide at half its height in the cold, and 0.31 eV at 300 K. The two states' parabolas cross 17.7 eV up, which is the classical barrier to capture without light. Any error in HSE06's gap passes into these energies. Stiff modes rule the phonons' mean energy, so the Huang–Rhys factor is a lower bound. In our tests of an earlier version of this method in GaN, emission peaks were 0.15 to 0.9 eV too low, or 4 to 26% of its gap.", "The spin isn't settled, since in the first supercell, with one unpaired electron the charge of +1 lies only about 0.11 eV higher than with three.", "With the Fermi level at the valence-band top, the formation energy is 11.81 eV at a charge of +4 and 9.87 eV at +3. By these runs those charges are never stable, and in a larger cell the defect may not keep them.", "The supercell's shape and volume were held, and the strain around this Zn reaches its images, so the formation energies may be too high or too low.", "The size correction reaches 1.6 eV in the first supercell, so the energy at a charge of −2 is less sure. HSE06 often makes so wide a gap too narrow, by a few tenths of an eV or, in the widest, by over 2 eV, so levels may lie further from one edge or both than is given, and one just inside the true gap may be missed. The edges' error also passes into the formation energies of charged states, and of those with a shallow or localised carrier.", "The chemical potentials rest on energies at 0 K in r²SCAN, by our DFT code, of the elements, the host and any competing phases, each relaxed within its symmetry and searched for lower magnetic states in small cells. Those phases were picked from lists of known and predicted crystals by earlier calculations and learned potentials' estimates, so one may have been missed. Unmeasured cells that seem to be only the host with a little of the guest weren't counted.", "Carbon's chemical potential is diamond's own, counted from graphite."], "on HSE06": ["Our DFT code then relaxed the perfect cell and nine of the defect's structures in HSE06, on the same lattice. The perfect cell's atoms hardly moved. The valence-band top is the perfect cell's highest level, moved by HSE06's step from its k-point to the true top, and the gap of 5.3 eV is HSE06's by our DFT code.", "At each structure's end our DFT code searched for a lower electronic state, with the net spin free. The atoms were held in that search, so it can miss a state that is lower only once they have moved. For the states that count it found none more than 0.03 eV lower.", "With r²SCAN, VASP also relaxed the states that are stable or nearly so in a larger supercell, of 280 atoms whose images lie 12.8 Å apart, and corrected them likewise. That changed their energies by −0.19 eV at +1, +0.04 eV at 0, −0.12 eV at −1 and −0.41 eV at −2. One more state was run in that cell, but at a charge of +2, a carrier that was held in the first cell didn't stay localised there by our test, which can be too strict, so its energy is less sure. HSE06 wasn't run in that cell, and its energies at those charges are given the same changes. A still larger cell might move a level by up to as much again, either way. Any other charge takes the change of the nearest one that was repeated.", "As the Fermi level rises through the gap, the defect's charge goes from +1 to 0, then −1, then −2. (+1/0) lies 1.01 eV above the valence-band top and 4.29 eV below the conduction-band bottom. (0/−1) lies 1.92 eV above the valence-band top and 3.37 eV below the conduction-band bottom. (−1/−2) lies 3.02 eV above the valence-band top and 2.28 eV below the conduction-band bottom.", "Counting from the valence-band top, the study from r²SCAN's energies, in the same gap, has (+1/0) at 1.15 eV; (0/−1) at 2.11 eV; (−1/−2) at 3.22 eV.", "At a charge of −2, it has 4 C at 1.79 Å, where C had 4 C at 1.54 Å. At a charge of −1, with one unpaired electron and 60% of the atoms' spin on two C and one Zn, it has 4 C at 1.78 to 1.81 Å, where C had 4 C at 1.54 Å. At a charge of 0, with two unpaired electrons and 47% of the atoms' spin on one Zn and two C, it has 4 C at 1.78 to 1.84 Å, where C had 4 C at 1.54 Å. At a charge of +1, with three unpaired electrons and 56% of the atoms' spin on one Zn and four C, it has 4 C at 1.82 Å, where C had 4 C at 1.54 Å.", "The defect's own relaxation in HSE06 gained 0.08 eV at +4, 0.03 eV at +3, 0.02 eV at +2, 0.01 eV at +1, 0.01 eV at 0, 0.01 eV at −1 and 0.02 eV at −2.", "At a charge of −2 the defect can capture a hole from the valence-band top, which frees 3.02 eV. The atoms then move, by 0.4 amu^½ Å in mass-weighted distance, and give 0.13 eV to phonons, so the emission peaks at 2.89 eV. By the forces that set off that motion, the phonons' mean energy is 124 meV, and so the Huang–Rhys factor is 1.1. That makes the band 0.30 eV wide at half its height in the cold, and 0.30 eV at 300 K. The two states' parabolas cross 15.7 eV up, which is the classical barrier to capture without light. Any error in HSE06's gap passes into these energies. Stiff modes rule the phonons' mean energy, so the Huang–Rhys factor is a lower bound. This hybrid's light, as it's calculated here, wasn't checked against measurement.", "HSE06 often makes so wide a gap too narrow, by a few tenths of an eV or, in the widest, by over 2 eV, so levels may lie further from one edge or both than is given, and one just inside the true gap may be missed."], "on DD-RSH-CAM": ["Our DFT code then relaxed the perfect cell and nine of the defect's structures in DD-RSH-CAM, on the same lattice. The perfect cell's atoms hardly moved. The valence-band top is the perfect cell's highest level, moved by DD-RSH-CAM's step from its k-point to the true top, and the gap of 5.6 eV is DD-RSH-CAM's by our DFT code. DD-RSH-CAM's share of exact exchange falls from 100% at short range to 17% at long range, which is the inverse of the crystal's electronic permittivity, and is half way between at 0.3 Å.", "At each structure's end our DFT code searched for a lower electronic state, with the net spin free. The atoms were held in that search, so it can miss a state that is lower only once they have moved. For the states that count it found none more than 0.03 eV lower.", "With r²SCAN, VASP also relaxed the states that are stable or nearly so in a larger supercell, of 280 atoms whose images lie 12.8 Å apart, and corrected them likewise. That changed their energies by −0.19 eV at +1, +0.04 eV at 0, −0.12 eV at −1 and −0.41 eV at −2. One more state was run in that cell, but at a charge of +2, a carrier that was held in the first cell didn't stay localised there by our test, which can be too strict, so its energy is less sure. DD-RSH-CAM wasn't run in that cell, and its energies at those charges are given the same changes. A still larger cell might move a level by up to as much again, either way. Any other charge takes the change of the nearest one that was repeated.", "As the Fermi level rises through the gap, the defect's charge goes from +1 to 0, then −1, then −2. (+1/0) lies 1.25 eV above the valence-band top and 4.31 eV below the conduction-band bottom. (0/−1) lies 2.14 eV above the valence-band top and 3.42 eV below the conduction-band bottom. (−1/−2) lies 3.20 eV above the valence-band top and 2.36 eV below the conduction-band bottom.", "Counting from the valence-band top, the study from r²SCAN's energies, in HSE06's gap of 5.3 eV, has (+1/0) at 1.15 eV; (0/−1) at 2.11 eV; (−1/−2) at 3.22 eV. That puts (+1/0) 4.14 eV, (0/−1) 3.19 eV and (−1/−2) 2.08 eV below HSE06's conduction-band bottom.", "At a charge of −2, it has 4 C at 1.79 Å, where C had 4 C at 1.54 Å. At a charge of −1, with one unpaired electron and 60% of the atoms' spin on two C and one Zn, it has 4 C at 1.78 to 1.82 Å, where C had 4 C at 1.54 Å. At a charge of 0, with two unpaired electrons and 47% of the atoms' spin on two C and one Zn, it has 4 C at 1.78 to 1.84 Å, where C had 4 C at 1.54 Å. At a charge of +1, with three unpaired electrons and 57% of the atoms' spin on one Zn and four C, it has 4 C at 1.83 Å, where C had 4 C at 1.54 Å.", "The defect's own relaxation in DD-RSH-CAM gained 0.13 eV at +4, 0.06 eV at +3, 0.03 eV at +2, 0.02 eV at +1, 0.02 eV at 0, 0.01 eV at −1 and 0.02 eV at −2.", "At a charge of −2 the defect can capture a hole from the valence-band top, which frees 3.20 eV. The atoms then move, by 0.4 amu^½ Å in mass-weighted distance, and give 0.14 eV to phonons, so the emission peaks at 3.06 eV. By the forces that set off that motion, the phonons' mean energy is 127 meV, and so the Huang–Rhys factor is 1.1. That makes the band 0.31 eV wide at half its height in the cold, and 0.31 eV at 300 K. The two states' parabolas cross 17.0 eV up, which is the classical barrier to capture without light. Any error in DD-RSH-CAM's gap passes into these energies. Stiff modes rule the phonons' mean energy, so the Huang–Rhys factor is a lower bound. This hybrid's light, as it's calculated here, wasn't checked against measurement."]}, "run_times": ["HSE06 single point, with a search for lower states, in our DFT code, 2 runs (128 atoms): 13 to 14 s each on one H200.", "HSE06 relaxation, with a search for lower states, in our DFT code (128 atoms): 9 s on one H200.", "HSE06 band edges of the host in our DFT code (2 atoms): 4 s on 16 vCPUs (AMD EPYC).", "HSE06 relaxation, with a search for lower states, in our DFT code, 9 runs (128 atoms): 273 to 1,200 s each on 8 vCPUs (AMD EPYC, Intel Xeon).", "DD-RSH-CAM single point, with a search for lower states, in our DFT code, 2 runs (128 atoms): 18 to 24 s each on one H200.", "DD-RSH-CAM relaxation, with a search for lower states, in our DFT code (128 atoms): 19 s on one H200.", "DD-RSH-CAM band edges of the host in our DFT code (2 atoms): 6 s on 16 vCPUs (AMD EPYC).", "DD-RSH-CAM relaxation, with a search for lower states, in our DFT code, 9 runs (128 atoms): 302 to 1,752 s each on 8 vCPUs (AMD EPYC, Intel Xeon).", "HSE06 single point of a reference in our DFT code, 2 runs (2 to 4 atoms): 16 to 23 s each on 8 vCPUs (AMD EPYC).", "r²SCAN single point, with a search for lower states, in our DFT code, 5 runs (128 atoms): 38 to 93 s each on 8 vCPUs (AMD EPYC, Intel Xeon).", "r²SCAN single point of a reference in our DFT code, 2 runs (2 to 4 atoms): 4 s each on 8 vCPUs (AMD EPYC).", "G₀W₀ of the host in our DFT code (2 atoms): 8 s on 16 vCPUs (AMD EPYC).", "G₀W₀ of a doped supercell in our DFT code (128 atoms): 98 s on 16 vCPUs (AMD EPYC)."]}